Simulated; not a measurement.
{"material": "amorphous SiO₂/largely crystalline HfO₂ with an oxide layer of 75% C and 25% Dy", "family": "dipole layers between amorphous silica and largely crystalline hafnia", "design": {"dopant": "Dy", "codopant": "C", "share": 75}, "added_cations_1e14_per_cm2": {"C": 5.44, "Dy": 1.81}, "method": "Learned potentials made this structure. NEP89 quenched the two films, and PET-MAD relaxed them, and then, with every mass set to 25 u, melted the middle of the stack at 5000 K, held it at 3200 K for 4.5 ps, cooled it to 1400 K in 9 ps and then to 100 K, and relaxed it. r²SCAN in our DFT code at 500 eV (PAW, Γ point, dipole correction) then relaxed it for up to 12 steps, towards 0.12 eV/Å. Atoms tagged 0 stayed where the potentials put them, and those tagged 2 moved as one body. The undoped stacks' and crystalline oxides' values were calculated beforehand in our DFT code, with the same PAW files. A threshold shift is the vacuum step of a blank, which is the same stack with a layer of HfO₂, less this stack's. The learned potential is poor for open 4f shells, so it melted Y in place of Dy, and only the DFT relaxation tells the two apart. There Dy is trivalent, with its 4f electrons held in the core, so their levels are left out of the gap. In trials with C alone, no chain of bonds joined the silica to the hafnia in 12 of 16 cells. The shift of such a cell is that of two separate faces with the oxide between them, and not of a bonded gate stack. About half of the carbon was free CO₂.", "check_against_measurements": "This method missed its check: for six elements, differences between mean shifts were 0.32 V off, where 0.25 was allowed and predicting no change gives 0.44. That supports a large change's direction, and not its size. The other quantities are unchecked. No measured shift was compared for C. Measured with Dy alone, in other stacks: about −0.25 V from a 1 nm cap, of which an unknown share reached the interface (Van Elshocht et al., Journal of Vacuum Science and Technology B 27, 209, 2009).", "limits": "There is no silicon channel, gate metal or fixed charge, and the layer was put at the interface by hand. The potentials have no explicit long-range electrostatics. PET-MAD's energies favour large dipoles more than r²SCAN's do, so it probably exaggerates differences between layers. The slab's free faces can set its gap. The melt's height is fixed by an assumed volume for each oxide, which the added thickness mostly repeats.", "note": "This is one small glass. Its step scatters from glass to glass by 0.6 to 1.2 V, depending on the layer, so only the mean of many is a prediction. A state's shares are as our DFT code divides it among the atoms, and another division would give other shares.", "caution": "Some of these results are doubtful; see the notes after them.", "zero_of_the_shifts": "The blank only adds HfO₂ to HfO₂, which should shift nothing, yet its vacuum step lies 0.26 ± 0.05 V from that of the stack with no layer, for an unknown cause. So the zero of these shifts is unsure by about that much, and those from the blank were mostly more negative than the measured ones.", "r2SCAN": {"vacuum_step_hafnia_less_silica_eV": 0.317, "slab_gap_eV": 3.683, "highest_filled_state_shares": {"O": 0.95, "Si": 0.0, "Hf": 0.05, "C": 0.0, "Dy": 0.0}, "lowest_empty_state_shares": {"O": 0.71, "Si": 0.25, "Hf": 0.0, "C": 0.03, "Dy": 0.0}, "threshold_shift_V": -2.702, "largest_force_left_eV_per_angstrom": 0.199, "dopants": {"C": {"effective_coordination_number": 2.16, "oxygen_bond_angstrom": 1.182, "share_of_its_oxygens_on_Si": 0.0, "share_of_its_oxygens_on_Hf": 0.23}, "Dy": {"effective_coordination_number": 5.06, "oxygen_bond_angstrom": 2.254, "share_of_its_oxygens_on_Si": 0.22, "share_of_its_oxygens_on_Hf": 0.67}}, "Si_O_Si_bridges": 46, "oxygens_on_one_Si": 3, "O_O_bonds": 0}, "structure_from_the_learned_potentials": {"cell_angstrom": [10.5, 10.5, 30.0], "elements": "O Si Si Si O O O Si O O O Si Si O Si O Si Si Si O Si O O Si O O O Si Si O O O O O Si O O Si O O Si O O O O Si O O Si O O O O Si O Si O O O Si Si O O Si O O O O O O O O Hf O O Hf O O O O Hf O O Hf Hf O Hf O O O Hf O Hf O O O O O Hf O Hf O O O Hf O O Hf O O Hf Hf O O Hf O O O O Hf Hf O O O O Hf O Hf O O Hf O O O Hf O O O Hf O Hf O O Hf O C O O O O C C Dy O O O O O C C C O O O Dy O O", "tags": "11100011111001000110111001011001110001011000001100101011000001110010000121212211121221122211111221212111221211112122221122111122221211222222112111111111111111111111111", "positions_angstrom": [[1.702, 3.364, 13.593], [4.123, 4.091, 11.519], [6.455, 7.268, 9.164], [1.159, 3.825, 5.98], [6.919, 7.622, 5.996], [6.469, 1.469, 6.217], [10.297, 4.249, 9.974], [9.886, 4.258, 11.557], [10.029, 0.241, 12.76], [7.881, 0.956, 11.254], [1.684, 9.124, 12.921], [8.874, 3.632, 6.305], [10.361, 4.846, 8.48], [9.22, 3.65, 15.295], [3.841, 4.795, 5.784], [1.033, 4.197, 7.567], [7.846, 0.888, 6.894], [7.114, 1.39, 9.86], [4.762, 9.81, 9.891], [4.77, 3.497, 5.385], [7.009, 4.531, 10.789], [10.09, 0.924, 10.148], [2.21, 0.884, 12.9], [8.081, 8.376, 6.879], [1.217, 0.791, 8.216], [8.338, 4.721, 11.694], [1.856, 8.238, 7.397], [0.872, 10.405, 13.593], [0.575, 10.434, 9.387], [8.982, 2.022, 6.599], [10.392, 9.069, 8.849], [5.672, 4.548, 11.711], [5.546, 8.382, 9.95], [2.012, 5.802, 14.65], [2.26, 1.358, 7.114], [3.602, 4.779, 7.383], [3.718, 9.927, 8.607], [9.446, 1.228, 11.587], [2.317, 4.683, 5.191], [7.101, 3.052, 10.014], [2.941, 2.342, 13.59], [7.567, 8.204, 8.439], [1.594, 2.268, 5.965], [10.159, 4.002, 5.354], [4.715, 6.122, 5.462], [6.066, 3.047, 6.268], [3.044, 5.117, 12.18], [5.653, 0.668, 9.903], [0.318, 7.854, 7.873], [0.245, 6.421, 8.646], [1.684, 10.056, 10.494], [8.157, 9.908, 6.338], [3.937, 2.68, 12.337], [4.162, 3.597, 8.325], [9.866, 2.706, 12.047], [1.792, 4.982, 13.296], [7.372, 3.883, 5.743], [3.384, 2.216, 7.926], [7.768, 0.681, 8.48], [3.17, 9.232, 7.231], [5.41, 7.195, 6.472], [3.955, 3.901, 9.9], [6.966, 5.953, 9.96], [2.524, 10.022, 11.833], [5.585, 6.609, 7.987], [2.811, 0.039, 6.337], [4.028, 9.82, 11.384], [9.612, 7.793, 6.752], [8.996, 4.578, 7.628], [4.389, 8.449, 6.54], [5.712, 3.369, 7.84], [0.828, 0.163, 15.128], [4.172, 10.417, 24.38], [9.838, 6.821, 19.013], [5.644, 10.418, 22.995], [3.066, 10.243, 20.711], [2.879, 8.674, 24.752], [8.164, 6.916, 22.801], [10.089, 10.397, 19.059], [7.026, 8.728, 21.164], [1.695, 10.343, 16.926], [8.168, 3.417, 22.802], [9.514, 1.632, 20.898], [4.172, 3.417, 24.383], [6.756, 5.17, 23.286], [1.981, 6.941, 19.05], [0.569, 5.24, 19.407], [5.639, 6.918, 22.993], [0.073, 1.667, 24.803], [0.072, 8.668, 24.805], [6.063, 1.702, 19.274], [1.64, 4.699, 17.663], [8.469, 3.474, 20.692], [6.966, 1.745, 21.094], [1.647, 5.3, 21.092], [2.919, 10.418, 22.794], [5.32, 8.666, 24.808], [1.702, 8.628, 21.12], [9.424, 3.417, 24.383], [4.448, 5.498, 20.441], [1.506, 5.172, 23.281], [1.841, 1.409, 20.991], [10.211, 3.403, 19.287], [1.042, 8.495, 17.187], [1.509, 1.669, 23.28], [0.388, 6.92, 22.99], [6.026, 3.414, 16.083], [6.759, 1.667, 23.288], [4.228, 8.423, 20.445], [4.364, 5.408, 17.493], [5.919, 8.84, 19.489], [8.302, 6.82, 20.616], [5.644, 3.418, 22.996], [9.515, 5.207, 20.882], [1.508, 8.67, 23.278], [0.393, 10.419, 22.989], [0.07, 5.169, 24.806], [5.317, 5.169, 24.809], [9.495, 8.588, 20.751], [0.586, 1.605, 19.474], [9.422, 6.918, 24.382], [8.17, 10.411, 22.802], [7.039, 5.137, 21.093], [4.818, 0.321, 20.035], [4.667, 3.111, 18.89], [8.537, 10.376, 20.679], [2.917, 3.42, 22.799], [9.427, 10.415, 24.382], [8.13, 5.17, 24.756], [8.133, 1.67, 24.757], [0.533, 8.519, 19.306], [2.877, 5.174, 24.752], [7.246, 10.428, 19.103], [1.712, 1.744, 17.714], [6.757, 8.668, 23.286], [2.912, 6.927, 22.797], [0.391, 3.42, 22.99], [2.88, 1.67, 24.751], [4.169, 6.919, 24.381], [5.32, 1.667, 24.809], [3.057, 6.767, 20.76], [9.519, 1.963, 16.854], [8.13, 8.667, 24.759], [5.633, 5.001, 19.047], [0.377, 5.189, 12.444], [9.383, 2.811, 16.077], [7.323, 6.601, 15.477], [9.751, 8.158, 14.135], [8.934, 7.682, 12.017], [7.22, 3.465, 19.053], [6.227, 6.554, 15.102], [4.625, 10.239, 17.1], [2.435, 6.475, 16.788], [3.579, 10.043, 16.336], [2.129, 10.026, 18.968], [5.002, 0.917, 17.362], [7.55, 0.333, 15.739], [6.738, 6.978, 19.15], [9.345, 7.903, 13.075], [6.282, 3.007, 15.022], [7.076, 10.095, 14.984], [6.566, 2.617, 13.976], [6.583, 9.364, 14.23], [3.527, 2.235, 15.051], [3.336, 3.228, 17.145], [5.131, 6.497, 14.723], [5.2, 9.184, 17.532]]}, "structure_after_r2SCAN": {"cell_angstrom": [10.5, 10.5, 30.0], "elements": "O Si Si Si O O O Si O O O Si Si O Si O Si Si Si O Si O O Si O O O Si Si O O O O O Si O O Si O O Si O O O O Si O O Si O O O O Si O Si O O O Si Si O O Si O O O O O O O O Hf O O Hf O O O O Hf O O Hf Hf O Hf O O O Hf O Hf O O O O O Hf O Hf O O O Hf O O Hf O O Hf Hf O O Hf O O O O Hf Hf O O O O Hf O Hf O O Hf O O O Hf O O O Hf O Hf O O Hf O C O O O O C C Dy O O O O O C C C O O O Dy O O", "tags": "11100011111001000110111001011001110001011000001100101011000001110010000121212211121221122211111221212111221211112122221122111122221211222222112111111111111111111111111", "positions_angstrom": [[1.706, 3.129, 13.458], [4.12, 3.96, 11.488], [6.46, 7.252, 9.167], [1.159, 3.825, 5.98], [6.919, 7.622, 5.996], [6.469, 1.469, 6.217], [10.261, 4.176, 9.937], [9.832, 4.145, 11.513], [9.989, 0.087, 12.698], [7.863, 0.829, 11.209], [1.623, 8.892, 12.736], [8.874, 3.632, 6.305], [10.361, 4.846, 8.48], [9.411, 2.591, 15.388], [3.841, 4.795, 5.784], [1.033, 4.197, 7.567], [7.846, 0.888, 6.894], [7.097, 1.35, 9.858], [4.762, 9.784, 9.883], [4.77, 3.497, 5.385], [6.977, 4.485, 10.793], [10.114, 0.909, 10.151], [2.146, 0.658, 12.827], [8.081, 8.376, 6.879], [1.217, 0.791, 8.216], [8.317, 4.69, 11.669], [1.856, 8.238, 7.397], [0.816, 10.128, 13.491], [0.577, 10.424, 9.372], [8.982, 2.022, 6.599], [10.392, 9.069, 8.849], [5.656, 4.432, 11.737], [5.559, 8.37, 9.937], [1.96, 5.553, 14.522], [2.26, 1.358, 7.114], [3.602, 4.779, 7.383], [3.718, 9.927, 8.607], [9.412, 1.124, 11.576], [2.317, 4.683, 5.191], [7.096, 3.005, 10.02], [2.934, 2.101, 13.417], [7.567, 8.204, 8.439], [1.594, 2.268, 5.965], [10.159, 4.002, 5.354], [4.715, 6.122, 5.462], [6.066, 3.047, 6.268], [3.019, 4.949, 12.122], [5.629, 0.653, 9.886], [0.318, 7.854, 7.873], [0.245, 6.421, 8.646], [1.72, 9.986, 10.401], [8.157, 9.908, 6.338], [3.888, 2.482, 12.144], [4.162, 3.597, 8.325], [9.768, 2.612, 12.037], [1.758, 4.751, 13.196], [7.372, 3.883, 5.743], [3.384, 2.216, 7.926], [7.768, 0.681, 8.48], [3.17, 9.232, 7.231], [5.41, 7.195, 6.472], [3.974, 3.908, 9.872], [6.904, 5.918, 9.978], [2.504, 9.855, 11.755], [5.585, 6.609, 7.987], [2.811, 0.039, 6.337], [4.03, 9.742, 11.365], [9.612, 7.793, 6.752], [8.996, 4.578, 7.628], [4.389, 8.449, 6.54], [5.712, 3.369, 7.84], [0.773, -0.367, 15.034], [4.341, 9.412, 23.975], [9.979, 5.895, 18.626], [5.813, 9.413, 22.59], [3.273, 9.266, 20.336], [3.048, 7.67, 24.347], [8.333, 5.911, 22.395], [10.248, 9.439, 18.719], [7.177, 7.74, 20.743], [1.881, 9.474, 16.631], [8.336, 2.412, 22.396], [9.699, 0.662, 20.549], [4.341, 2.413, 23.977], [6.925, 4.165, 22.881], [2.11, 6.023, 18.713], [0.708, 4.305, 19.014], [5.808, 5.914, 22.587], [0.242, 0.662, 24.398], [0.241, 7.664, 24.4], [6.275, 0.717, 18.845], [1.809, 3.867, 17.282], [8.668, 2.495, 20.303], [7.159, 0.724, 20.669], [1.822, 4.308, 20.666], [3.087, 9.414, 22.389], [5.489, 7.661, 24.403], [1.883, 7.668, 20.73], [9.593, 2.412, 23.978], [4.629, 4.52, 20.121], [1.674, 4.167, 22.876], [2.044, 0.434, 20.638], [10.403, 2.44, 18.912], [1.245, 7.63, 16.843], [1.678, 0.664, 22.874], [0.557, 5.916, 22.585], [6.331, 2.577, 15.794], [6.928, 0.663, 22.883], [4.383, 7.443, 19.991], [4.571, 4.509, 17.236], [6.088, 7.866, 19.064], [8.47, 5.866, 20.216], [5.813, 2.414, 22.59], [9.672, 4.251, 20.486], [1.677, 7.665, 22.873], [0.562, 9.414, 22.584], [0.239, 4.164, 24.4], [5.486, 4.164, 24.403], [9.661, 7.622, 20.404], [0.761, 0.635, 19.165], [9.591, 5.913, 23.977], [8.339, 9.407, 22.397], [7.2, 4.141, 20.656], [4.996, -0.659, 19.572], [4.882, 2.15, 18.574], [8.694, 9.413, 20.291], [3.085, 2.415, 22.393], [9.596, 9.41, 23.976], [8.299, 4.165, 24.351], [8.302, 0.665, 24.352], [0.681, 7.58, 18.968], [3.045, 4.169, 24.346], [7.433, 9.418, 18.682], [1.87, 0.869, 17.413], [6.926, 7.663, 22.88], [3.081, 5.922, 22.391], [0.56, 2.415, 22.585], [3.049, 0.666, 24.346], [4.338, 5.915, 23.976], [5.489, 0.663, 24.403], [3.234, 5.782, 20.384], [9.202, 0.8, 16.855], [8.299, 7.662, 24.353], [5.868, 4.021, 18.767], [0.358, 5.03, 12.374], [9.318, 1.704, 16.133], [6.916, 5.933, 15.397], [9.561, 7.702, 13.594], [9.265, 7.559, 11.294], [7.444, 2.473, 18.653], [5.792, 6.106, 15.203], [4.83, 9.355, 16.658], [2.685, 5.735, 16.564], [3.743, 9.279, 15.917], [2.272, 9.142, 18.618], [5.333, -0.012, 16.888], [7.637, -0.528, 14.79], [6.913, 6.007, 18.743], [9.416, 7.608, 12.445], [6.442, 2.28, 14.675], [7.097, 9.226, 14.087], [6.579, 1.995, 13.56], [6.551, 8.479, 13.383], [3.635, 1.861, 14.797], [3.444, 2.448, 16.952], [4.667, 6.294, 14.95], [5.294, 8.249, 17.101]]}, "notes_on_the_results": {"known_limit": "Where our DFT code holds a lanthanide's 4f shell in the core, it uses pslibrary's PAW files with an added f projector. That projector was set by agreement with VASP, so a repeat in VASP isn't wholly independent. "}, "run_times": ["melt and quench of 2 cells with the learned potential PET-MAD, 64 runs (167 atoms): 2,157 to 5,094 s each on 4 vCPUs (AMD EPYC, Intel Xeon).", "r²SCAN relaxation in our DFT code, 122 runs (167 atoms): 182 to 1,385 s each on 16 vCPUs (AMD EPYC, Intel Xeon).", "HSE06 single point in our DFT code, 4 runs (167 atoms): 470 to 719 s each on 16 vCPUs (AMD EPYC).", "r²SCAN relaxation in our DFT code (167 atoms): 643 s on 16 vCPUs (AMD EPYC)."]}